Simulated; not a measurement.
{"formula": "YbPd3B", "space_group": "Pm-3m", "property": "Bader charges", "method": {"name": "r²SCAN, with Bader's analysis of the density", "program": "our DFT code", "known_error": "In our tests on over 100 crystals, our DFT code's and VASP's mean charges of an element differed by 0.01 e in the median, and by about 0.3 e at most, in perchlorates, where our DFT code's match a calculation with all the electrons."}, "notes": ["A Bader charge is not an oxidation state: in a salt it's usually smaller, and in an alloy it also counts how the atoms share the space.", "Our own script averages the atoms' charges, and gives any maximum of the density on a bond between two like atoms of a non-metal or metalloid to those atoms.", "Electrons between the atoms, as in an electride, count as an atom's unless the density has a maximum there.", "The values leave out spin–orbit coupling.", "The remaining notes are on the crystal's structure and ground state.", "r²SCAN binds trivalent Yb too weakly, by about 0.6 eV for each Yb atom beyond its usual error, and divalent YbCl₂ by 0.4, in our tests against measurement. It also puts Yb's filled 4f levels too high, which narrows the gap of a compound of divalent Yb or closes it.", "r²SCAN can give a metal moments that are too large, or that the real one lacks, and can choose the wrong order."], "values": {"mean_charges_e": {"Yb": 1.53, "Pd": -0.51, "B": -0.01}, "mean_basin_volumes_Å3": {"Yb": 14.8, "Pd": 18.7, "B": 7.2}}, "structure": {"cell": {"a": 4.275}, "sites": [["Yb", "1a", 0, 0, 0], ["Pd", "3c", 0, 0.5, 0.5], ["B", "1b", 0.5, 0.5, 0.5]], "relaxed_in": "r²SCAN", "starting_structure": "a calculated one from the Materials Project"}, "ground_state": {"method": "r²SCAN", "program": "our DFT code", "energy_above_hull_meV_per_atom": 148, "magnetic_order": "antiferromagnetic"}, "run_times": {"this_property": ["Our DFT code, r²SCAN single point with Bader charges (10 atoms, 512 k-points, spin-polarised): 5.7 min on 4 vCPUs (AMD EPYC)."]}}